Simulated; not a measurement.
{"formula": "GaSe", "space_group": "C2/m", "property": "point defect", "of": {"defect": "F on Se's site", "site": ["Se", "4i", 0.3423, 0, 0.9418]}, "method": {"name": "DD-RSH-CAM supercell at one k-point, with the atoms held where r²SCAN+rVV10 left them after a search in PBEsol, and corrected for its size", "program": "VASP 6.6.1, with our DFT code for the band gap and the permittivities, and pydefect 0.10.1 for the correction", "known_error": "Seventeen donors' levels were 0.19 eV from measured ones on average, but the six deeper than 0.1 eV were 0.4 off and the worst 1.7."}, "notes": ["Charges from +1 to −3 were calculated, in a supercell of 48 atoms whose images lie 10.0 Å apart. There, at one mean-value k-point, away from Γ, VASP relaxed 22 defect structures with PBEsol, and then, with r²SCAN+rVV10, the best at each charge that the defect held. A relaxation stops, often at its first step in the second functional, once it is predicted to gain under 4 meV more in the first or 8 meV in the second, and that gain is counted. One that runs out of steps may have up to 50 meV left. The size correction (after Kumagai and Oba) uses a static permittivity of 6.2 to 11.2 by axis. Of three sites it is on the one that is lowest at a charge of +1, by 0.00 and 0.03 eV in PBEsol. Its other charges were started only there, and on another site its levels may differ.", "Only the nearest neighbours are listed, so longer bonds may be left out.", "The remaining notes are on the crystal's structure and ground state.", "The gap in r²SCAN+rVV10 is typically 20 to 30% too narrow, by our tests."], "caution": "Some of these results are doubtful; see the notes after them.", "structure": {"cell": {"a": 16.601, "b": 3.757, "c": 9.818, "beta": 104.74}, "sites": [["Ga", "4i", 0.0665, 0, 0.0876], ["Ga", "4i", 0.2539, 0, 0.699], ["Ga", "4i", 0.3623, 0, 0.5754], ["Se", "4i", 0.0441, 0, 0.3296], ["Se", "4i", 0.3438, 0, 0.3202], ["Se", "4i", 0.3423, 0, 0.9418]], "relaxed_in": "r²SCAN+rVV10", "starting_structure": "a calculated one from the Alexandria database"}, "values": {"host_band_gap_eV": 2.52, "stable_charges": [1, -1], "further_charges_may_be_stable": true, "transition_levels": [{"charges": "+1/-1", "above_valence_band_eV": 1.57, "below_conduction_band_eV": 0.95}]}, "ground_state": {"method": "r²SCAN+rVV10", "program": "our DFT code", "energy_above_hull_meV_per_atom": 17, "magnetic_order": "none"}, "notes_on_the_results": {"notes": ["VASP then ran DD-RSH-CAM on five of the defect's structures and on the perfect cell, with the atoms held. Those are the states that were stable in r²SCAN or might become so, and the hybrid hasn't tested any other charge. The valence-band top is the perfect cell's highest level, moved by r²SCAN's step from its k-point to the true top, and the gap of 2.5 eV is DD-RSH-CAM's by our DFT code. DD-RSH-CAM's share of exact exchange falls from 100% at short range to 14% at long range, which is the inverse of the crystal's electronic permittivity, and is half way between at 0.4 Å.", "As the Fermi level rises through the gap, the defect's charge goes from +1 to −1. (+1/−1) lies 1.57 eV above the valence-band top and 0.95 eV below the conduction-band bottom. It takes more than one electron at once, but there the charge 0 lies 0.08 eV higher, so near that a negative U isn't shown.", "Counting from the valence-band top, the study from r²SCAN+rVV10's energies, in HSE06's gap of 2.2 eV, has (+1/−1) at 1.18 eV. That puts (+1/−1) 0.98 eV below HSE06's conduction-band bottom.", "At a charge of +1, it has 2 Ga at 2.05 Å, where Se had 3 Ga at 2.47 Å (of which 1 Ga is now 2.76 Å away), and lies 0.9 Å off the site. At a charge of −1, it has 1 Ga at 1.85 Å, where Se had 3 Ga at 2.47 Å (of which 2 Ga are now 2.89 Å away), and lies 1.0 Å off the site.", "At a charge of −2, DD-RSH-CAM leaves a force of 0.8 eV/Å, net of any in the perfect cell, on an atom of a localised state that misses being stable by 0.25 eV, so that state might gain up to some tenths of an eV by relaxing.", "The remaining notes are on the crystal's structure and ground state.", "The crystal lies 17 meV per atom above another structure of this formula, a measured one (COD 2105478) in space group P-6m2."]}, "run_times": {"this_property": ["Our DFT code, r²SCAN DFPT permittivity and Born charges with their ground state (12 atoms, 60 k-points, further k-points of its own for the field's response): 51 s on 16 vCPUs (AMD EPYC).", "Our DFT code, RPA@r²SCAN dielectric matrix at one q-point with its ground state (12 atoms, 3 k-points, 1,235 empty bands, 150 eV screening cutoff): 38 s on 16 vCPUs (Intel Xeon).", "Our DFT code, DD-RSH-CAM single point (12 atoms, 36 k-points): 1.7 min on 16 vCPUs (Intel Xeon).", "Our DFT code, DD-RSH-CAM's screened stand-in single point with band energies (12 atoms, 36 k-points, bands at 3 k-points): 2.3 min on 16 vCPUs (Intel Xeon).", "Our DFT code, r²SCAN single point, 2 runs (12 atoms): 20 s (36 k-points) and 36 s (144 k-points) on 4 vCPUs (AMD EPYC).", "Our DFT code, r²SCAN single point with band energies (12 atoms, 36 k-points, bands at 61 k-points): 8 s on 16 vCPUs (AMD EPYC).", "Our DFT code, r²SCAN single point with band energies (12 atoms, 36 k-points, bands at 5 k-points): 16 s on 4 vCPUs (AMD EPYC).", "Our DFT code, HSE06 single point with band energies (12 atoms, 36 k-points, bands at 3 k-points): 1.9 min on 16 vCPUs (Intel Xeon).", "Our DFT code, r²SCAN single point with band energies (12 atoms, 60 k-points, bands at 4 k-points): 12 s on 4 vCPUs (Intel Xeon).", "Our DFT code, r²SCAN DFPT Γ-point phonons, permittivity and Born charges with their ground state (12 atoms, 60 k-points, further k-points of its own for the field's response): 95 s on 16 vCPUs (Intel Xeon).", "pydefect, finite-size charge corrections, 27 runs: 2 to 4 s each on 4 vCPUs, summing to 63 s.", "Its runs, timed or not, include those on the perfect crystal, and the semilocal search for the defect's structures."]}}